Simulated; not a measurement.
{"formula": "Ba5Re3O15Cl", "space_group": "P6_3cm", "property": "refractive index and optical absorption", "method": {"name": "r²SCAN by independent particles, moved to HSE06's gap, without excitons, local fields, phonons or spin–orbit coupling", "program": "dft", "known_error": "In our tests on 54 crystals with direct gaps over 1.2 eV, it missed the refractive index measured below the gap by 3% on average, while Abbe numbers were about a quarter too high, and absorption near the edge was often only half the measured."}, "notes": ["If p, d or f levels of Re form a band edge, spin–orbit coupling mixes them, which can brighten a weak or forbidden transition, though not one that parity forbids, and can shrink the spread between polarisations.", "The onsets share the error of HSE06's gap. In our tests on 35 oxides of early transition metals to which it gave over 4 eV, HSE06's gap was always wider than the measured one, mostly an edge of absorption, by 1.0 eV on average.", "The remaining notes are on the crystal's structure and ground state.", "The gap in r²SCAN is typically 20 to 30% too narrow, by our tests."], "caution": "Some of these results are doubtful; see the notes after them.", "values": {"refractive_index_at_long_wavelengths": 2.0, "electronic_permittivity": 4.01, "refractive_index_at_589_nm": 2.06, "refractive_index_at_589_nm_by_polarisation": {"across c": 2.09, "along c": 2.0}, "birefringence_at_long_wavelengths": 0.072, "birefringence_at_589_nm": 0.086, "abbe_number": 25, "onset_of_direct_absorption_at_1_per_μm_eV": 4.19, "onset_above_band_gap_eV": 0.07, "onset_of_direct_absorption_at_10_per_μm_eV": 4.82, "direct_absorption_at_589_nm_per_μm": 0, "efficiency_of_an_ideal_solar_cell_0.5_μm_thick_by_direct_absorption_percent": 0.0}, "structure": {"cell": {"a": 10.963, "c": 7.811}, "sites": [["Ba", "4b", "1/3", "2/3", 0], ["Ba", "6c", 0.2632, 0, 0.2396], ["Re", "6c", 0.3916, 0, 0.7946], ["O", "6c", 0.2965, 0, 0.6165], ["O", "12d", 0.1304, 0.5527, 0.2551], ["O", "12d", 0.1316, 0.3897, 0.9353], ["Cl", "2a", 0, 0, 0.4565]], "relaxed_in": "r²SCAN", "starting_structure": "a calculated one from the Materials Project"}, "ground_state": {"method": "r²SCAN", "program": "dft", "energy_above_hull_meV_per_atom": 0, "magnetic_order": "none"}, "notes_on_the_results": {"notes": ["Every transition is moved up by 1.07 eV, which makes the least direct gap 4.14 eV, as in HSE06. The band gap in HSE06 is 4.12 eV, and without phonons nothing is absorbed between the two.", "The transition across r²SCAN's least direct gap, at K, is forbidden or nearly so: its Kane energy 2|p|²/m is under 0.01 eV. The first transition at that point whose mean Kane energy is 1 eV or more lies 0.78 eV higher.", "Some polarisation reaches 1 per μm at 4.18 eV, but from 4.37 to 4.76 eV none does, and only at 4.80 eV do they all. By axis, it is first reached at 4.18 eV across c and 4.80 eV along c. In between, the strongest absorption falls back to 0.00 per μm, at 4.66 eV.", "Up to 11 eV, the mean ε₂, smoothed by 0.1 eV, has 5 peaks, of which the lowest in energy and the most prominent are 7.1 at 5.0 eV, 5.1 at 6.1 eV, 3.3 at 7.5 eV and 5.9 at 10.0 eV.", "A weaker band lies below the main absorption, and the onset at 1 per μm may be either's."]}, "run_times": {"this_property": ["HSE06 single point with band energies (48 atoms, 12 k-points, bands at 4 k-points): 93 s on 32 vCPUs (Intel Xeon).", "r²SCAN single point with independent-particle optics (48 atoms, 36 k-points, 435 bands, k·p interpolation between the k-points): 2.7 min on 16 vCPUs (Intel Xeon).", "r²SCAN single point with independent-particle optics (48 atoms, 36 k-points, 1 k-point for the optics, 160 empty bands): 89 s on 16 vCPUs (Intel Xeon).", "Together these used 1.9 vCPU-hours."]}}